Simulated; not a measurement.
{"formula": "Rb6Si10O23", "space_group": "Amm2", "property": "dielectric response", "method": {"name": "r²SCAN perturbation theory, at 0 K", "program": "dft", "known_error": "In our tests against measurements, in r²SCAN, electronic permittivities of main-group and closed-shell compounds were typically 4% too high (65 crystals), and static ones under 20 were 4% off (85, mostly measured at room temperature)."}, "notes": ["The indices and the reflectance, at normal incidence, hold well below the gap and above the vibrations, and the polarisability is by Clausius and Mossotti's relation. A single permittivity is a mean over directions, and the single index and the reflectance follow from the mean electronic permittivity. The principal indices are listed lowest first, and the birefringence is their spread.", "Tensors have x along a and y in the plane of a and b, and a Born tensor is that of the atom at its site's listed position, with a row for each direction of the field. An element's sites are numbered in the structure's order.", "The listed frequencies are harmonic, at Γ and transverse, with each degenerate set given once. Stability away from Γ wasn't calculated.", "The static permittivity is for a cell that keeps its shape, so it leaves out any part from a piezoelectric strain.", "The remaining notes are on the crystal's structure and ground state.", "The gap in r²SCAN is typically 20 to 30% too narrow, by our tests."], "structure": {"cell": {"a": 8.06, "b": 16.308, "c": 9.344}, "sites": [["Rb", "2a", 0, 0, 0], ["Rb", "2b", 0.5, 0, 0.0076], ["Rb", "4d", 0, 0.1215, 0.6356], ["Rb", "4e", 0.5, 0.1189, 0.6487], ["Si", "4c", 0.1997, 0, 0.3559], ["Si", "8f", 0.1906, 0.1955, 0.9734], ["Si", "8f", 0.3119, 0.1731, 0.2745], ["O", "2a", 0, 0, 0.3256], ["O", "4c", 0.2481, 0, 0.5184], ["O", "4d", 0, 0.1872, 0.0346], ["O", "4e", 0.5, 0.1854, 0.3337], ["O", "8f", 0.1906, 0.2147, 0.3906], ["O", "8f", 0.2493, 0.1208, 0.881], ["O", "8f", 0.2705, 0.077, 0.2582], ["O", "8f", 0.2999, 0.2159, 0.1191]], "relaxed_in": "r²SCAN", "starting_structure": "a measured one from the Crystallography Open Database"}, "values": {"static_permittivity": 6.46, "electronic_permittivity": 2.37, "ionic_permittivity": 4.09, "refractive_index": 1.54, "principal_refractive_indices": [1.537, 1.541, 1.543], "birefringence": 0.006, "reflectance_below_the_gap": 0.045, "electronic_polarisability_Å3_per_formula_unit": 46.0, "static_permittivity_tensor": [[7.21, 0, 0], [0, 6.39, 0], [0, 0, 5.8]], "electronic_permittivity_tensor": [[2.36, 0, 0], [0, 2.38, 0], [0, 0, 2.37]], "born_charges_e": [{"site": "Rb1", "mean": 1.21, "tensor": [[1.12, 0, 0], [0, 1.41, 0], [0, 0, 1.09]]}, {"site": "Rb2", "mean": 1.24, "tensor": [[1.32, 0, 0], [0, 1.3, 0], [0, 0, 1.11]]}, {"site": "Rb3", "mean": 1.21, "tensor": [[1.18, 0, 0], [0, 1.16, 0.07], [0, 0.06, 1.28]]}, {"site": "Rb4", "mean": 1.24, "tensor": [[1.27, 0, 0], [0, 1.17, 0.09], [0, 0.09, 1.27]]}, {"site": "Si1", "mean": 3.07, "tensor": [[3.14, 0, -0.06], [0, 3.25, 0], [-0.1, 0, 2.83]]}, {"site": "Si2", "mean": 3.0, "tensor": [[3.01, 0.22, -0.17], [-0.07, 2.89, -0.16], [0.26, -0.12, 3.11]]}, {"site": "Si3", "mean": 3.27, "tensor": [[3.28, 0.11, 0.29], [-0.13, 3.26, 0.28], [-0.19, -0.19, 3.26]]}, {"site": "O1", "mean": -1.78, "tensor": [[-3.07, 0, 0], [0, -1.07, 0], [0, 0, -1.22]]}, {"site": "O2", "mean": -1.56, "tensor": [[-1.46, 0, -0.16], [0, -1.49, 0], [-0.12, 0, -1.75]]}, {"site": "O3", "mean": -1.72, "tensor": [[-2.79, 0, 0], [0, -1.16, 0.02], [0, -0.05, -1.2]]}, {"site": "O4", "mean": -1.74, "tensor": [[-2.84, 0, 0], [0, -1.11, -0.08], [0, 0.01, -1.25]]}, {"site": "O5", "mean": -1.69, "tensor": [[-1.32, 0.34, 0.4], [0.3, -2.05, -0.66], [0.39, -0.7, -1.71]]}, {"site": "O6", "mean": -1.56, "tensor": [[-1.47, 0.11, 0.14], [0.13, -1.65, -0.13], [0.08, -0.14, -1.57]]}, {"site": "O7", "mean": -1.73, "tensor": [[-1.26, -0.54, 0.17], [-0.44, -2.55, 0.42], [0.17, 0.4, -1.38]]}, {"site": "O8", "mean": -1.7, "tensor": [[-1.35, -0.07, -0.58], [0.01, -1.23, 0.17], [-0.52, 0.17, -2.53]]}], "infrared_active_frequencies_cm-1": [36, 44, 52, 55, 56, 59, 67, 69, 71, 74, 75, 75, 76, 77, 86, 90, 92, 96, 101, 103, 107, 109, 120, 134, 145, 152, 158, 167, 202, 214, 217, 238, 239, 258, 270, 286, 291, 297, 328, 338, 348, 349, 358, 366, 385, 388, 392, 401, 412, 414, 414, 431, 447, 455, 470, 482, 487, 496, 501, 542, 577, 584, 602, 635, 696, 703, 757, 762, 766, 784, 794, 805, 805, 989, 1012, 1017, 1017, 1023, 1029, 1060, 1076, 1086, 1086, 1096, 1106, 1117, 1117, 1121, 1144, 1152], "permittivity_that_each_adds": [0.06, 0.0, 0.01, 0.07, 0.03, 0.76, 0.1, 0.02, 0.02, 0.32, 0.01, 0.02, 0.01, 0.01, 0.07, 0.16, 0.42, 0.04, 0.12, 0.01, 0.01, 0.3, 0.01, 0.01, 0.02, 0.01, 0.03, 0.01, 0.01, 0.06, 0.02, 0.1, 0.01, 0.05, 0.0, 0.04, 0.01, 0.03, 0.01, 0.01, 0.0, 0.02, 0.0, 0.0, 0.03, 0.03, 0.0, 0.0, 0.0, 0.0, 0.0, 0.01, 0.01, 0.09, 0.03, 0.02, 0.11, 0.1, 0.11, 0.0, 0.0, 0.0, 0.01, 0.0, 0.0, 0.0, 0.01, 0.01, 0.02, 0.01, 0.01, 0.0, 0.01, 0.07, 0.0, 0.1, 0.1, 0.03, 0.04, 0.0, 0.0, 0.04, 0.03, 0.0, 0.01, 0.0, 0.01, 0.0, 0.0, 0.0], "other_optical_frequencies_cm-1": [47, 72, 79, 113, 138, 163, 183, 255, 281, 307, 350, 373, 403, 461, 476, 640, 699, 749, 983, 1001, 1024, 1060, 1104, 1115], "highest_polar_longitudinal_frequency_cm-1": 1155}, "ground_state": {"method": "r²SCAN", "program": "dft", "energy_above_hull_meV_per_atom": 0, "magnetic_order": "none"}, "notes_on_the_results": {"notes": ["Of the 4.09 that the ions add to the mean permittivity, 0.76 comes from the vibration at 59 cm⁻¹ (kinetic energy 43% Rb, 35% O and 22% Si) and 0.42 from that at 92 cm⁻¹ (60% Rb, 28% O and 12% Si). The polar vibrations' mean frequency, weighted by what each adds and taken over inverse squares, is 91 cm⁻¹. That leaves out those under 55 cm⁻¹, which together add only 0.07.", "The lowest optical vibration's kinetic energy is 77% O and 15% Rb, and the highest one's 77% O and 23% Si."]}, "run_times": {"this_property": ["r²SCAN DFPT Γ-point phonons, permittivity and Born charges with their ground state (39 atoms, 16 k-points, further k-points of its own for the field's response): 7.1 min on 4 vCPUs (Intel Xeon Platinum 8124M)."]}}